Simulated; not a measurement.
{"formula": "Pb2MgSnS5", "space_group": "Cmc2_1", "property": "relaxed structure and formation energy", "method": {"name": "r²SCAN+rVV10", "program": "dft"}, "notes": ["A learned potential took the relaxation's first steps, and DFT finished it. No distortion of lower symmetry was looked for, except any that an order of spins or orbitals brings, so the crystal may be unstable against one.", "The values with spin–orbit coupling rest on a further run, with no atom moved. All the others leave it out. In our tests on four compounds of Pb, formation energies lay 0.12 eV per atom below measured enthalpies on average without the coupling, and 0.03 below with it.", "The hull is built from a list of measured and predicted phases of these elements, in the same method. Most of those were relaxed by a learned potential and then loosely by DFT, which in a few left the potential's cell as it was.", "Without spin–orbit coupling, which lowers free atoms of Tl, Pb, Bi and Po, the cohesive energy is too high.", "A label such as Pb1 counts that element's sites, in the structure's order.", "The formation energy is relative to fcc Pb, hcp Mg, grey Sn and orthorhombic S₈.", "Our list of phases has no other structure of this formula, so none was compared."], "caution": "Some of these results are doubtful; see the notes after them.", "structure": {"cell": {"a": 3.858, "b": 17.72, "c": 12.533}, "sites": [["Pb", "4a", 0, 0.1409, 0], ["Pb", "4a", 0, 0.1393, 0.348], ["Mg", "4a", 0, 0.2064, 0.7091], ["Sn", "4a", 0, 0.449, 0.1092], ["S", "4a", 0, 0.0391, 0.7289], ["S", "4a", 0, 0.2948, 0.348], ["S", "4a", 0, 0.317, 0.0674], ["S", "4a", 0, 0.3473, 0.692], ["S", "4a", 0, 0.4807, 0.4511]], "relaxed_in": "r²SCAN+rVV10", "before_relaxation": {"source": "a calculated one from the Alexandria database", "space_group": "Cmc2_1", "cell": {"a": 3.895, "b": 18.242, "c": 12.743}, "sites": [["Pb", "4a", 0, 0.1409, 0], ["Pb", "4a", 0, 0.1474, 0.3429], ["Mg", "4a", 0, 0.2013, 0.7069], ["Sn", "4a", 0, 0.4494, 0.1053], ["S", "4a", 0, 0.0385, 0.7246], ["S", "4a", 0, 0.2983, 0.3456], ["S", "4a", 0, 0.3202, 0.0659], ["S", "4a", 0, 0.339, 0.6893], ["S", "4a", 0, 0.4768, 0.4528]]}}, "values": {"formation_energy_eV_per_atom": -0.81, "energy_above_hull_meV_per_atom": 49, "cohesive_energy_eV_per_atom": 3.8, "band_gap_eV": 0.87, "gap_is_direct": false, "least_direct_gap_eV": 0.99, "density_g_per_cm3": 5.56, "volume_Å3_per_atom": 23.8, "magnetic_order": "none", "formation_energy_with_spin_orbit_eV_per_atom": -0.757, "band_gap_with_spin_orbit_eV": 0.86, "least_direct_gap_with_spin_orbit_eV": 0.96, "dimensions_of_bonding": 3, "is_polar": true, "nearest_neighbours_Å": {"Sn–S": 2.34, "Mg–S": 2.51, "Pb–S": 2.76}, "neighbours": {"Pb1": "7 S at 2.94 to 3.23 Å [1 more S at 3.85 Å]", "Pb2": "3 S at 2.76 Å [PbS₃ trigonal pyramid]", "Mg": "6 S (5 at 2.51 to 2.65 and 1 at 2.97 Å) [MgS₆ octahedron, uneven bonds, angles 84 to 96°]", "Sn": "4 S (1 at 2.34, 1 at 2.40 and 2 at 2.45 Å) [SnS₄ tetrahedron, angles 103 to 118°]", "S1": "2 Sn at 2.45 Å (104° apart) and 1 Mg at 2.97 Å", "S2": "2 Mg at 2.60 Å and 3 Pb (1 at 2.76 and 2 at 2.94 Å)", "S3": "1 Sn at 2.40 Å, 2 Mg at 2.65 Å and 1 Pb at 3.23 Å", "S4": "1 Mg at 2.51 Å and 4 Pb (2 at 2.76 and 2 at 3.09 Å)", "S5": "1 Sn at 2.34 Å and 2 Pb at 2.96 Å"}, "shortest_distances_of_other_pairs_Å": {"Mg–Sn": 3.59, "Pb–Mg": 3.77, "Pb–Pb": 3.86, "Mg–Mg": 3.86, "Sn–Sn": 3.86}, "lowest_mixture_of_other_formulas": [{"formula": "PbSnS3", "space_group": "Pnma", "share_of_atoms": 0.556, "formation_energy_eV_per_atom": -0.599, "structure_is_from": "the Materials Project"}, {"formula": "MgS", "space_group": "Fm-3m", "share_of_atoms": 0.222, "formation_energy_eV_per_atom": -1.699, "structure_is_from": "the Materials Project"}, {"formula": "PbS", "space_group": "Fm-3m", "share_of_atoms": 0.222, "formation_energy_eV_per_atom": -0.671, "structure_is_from": "the Materials Project"}], "energy_above_that_mixture_meV_per_atom": 49}, "notes_on_the_results": {"notes": ["Through its 7 S, Pb1 shares faces with 2 Pb, edges with 1 Pb and 3 Mg, and corners with 4 Pb, 2 Mg and 3 Sn. Through its 3 S, Pb2 shares edges with 1 Pb and 2 Mg, and corners with 6 Pb (Pb–S–Pb 89 to 169°). Through its 6 S, Mg shares edges with 5 Pb, 2 Mg and 2 Sn, and corners with 2 Pb. Through its 4 S, Sn shares edges with 2 Mg, and corners with 3 Pb and 2 Sn (Sn–S–Sn 104°).", "No moments survive from a start with parallel spins.", "The band gap is indirect, from the zone-boundary point k = (0, 1, 0) to Γ. The least direct gap lies at the zone-boundary point k = (0, 1, 0). Here k is in the reciprocal axes of the conventional cell.", "Spin–orbit coupling narrows the gap in r²SCAN+rVV10 little, if at all. In our tests on such compounds of Pb, Bi or Po, that gap was typically 20 to 30% narrower than HSE06's, which may itself be too wide."], "on_the_method": {"known_error": "On compounds with a large volume per atom in our tests, it missed measured formation enthalpies by 0.06 eV per atom and volumes by 1.7% on average. Its competing phases and elements may have used any of our builds. Put on one zero, their energies agreed within 0.13 meV per atom in nine of ten, but about one magnetic run in fifty ended in another state."}}, "run_times": {"relaxation_and_ground_state": ["The learned potential PET-MAD, first guess at the structure, which DFT may not use (18 atoms): 16 s on 4 vCPUs (AMD EPYC).", "r²SCAN+rVV10 single point, 2 runs (18 atoms): 42 s (40 k-points) and 50 s (20 k-points, spin-polarised) on 4 vCPUs (Intel Xeon).", "r²SCAN+rVV10 relaxation, 3 runs (18 atoms): from 15 s (120 k-points, 2 steps) to 89 s (20 k-points, 11 steps) on 16 vCPUs (Intel Xeon), summing to 2.2 min.", "r²SCAN+rVV10 single point with band energies, 3 runs (18 atoms, 81 k-points): from 15 s (bands at 7 k-points) to 38 s (bands at 17 k-points) on 16 vCPUs (Intel Xeon), summing to 84 s.", "r²SCAN+rVV10+SOC single point with band energies (18 atoms, 40 k-points, bands at 10 k-points): 28 s on 16 vCPUs (Intel Xeon).", "Together these used 73 vCPU-minutes."]}}